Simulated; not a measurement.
{"formula": "SrBi2PtO6", "space_group": "R3", "property": "Bader charges", "method": {"name": "r²SCAN, with Bader's analysis of the density", "program": "our DFT code", "known_error": "In our tests on over 100 crystals, our DFT code's and VASP's mean charges of an element differed by 0.01 e in the median, and by about 0.3 e at most, in perchlorates, where our DFT code's match a calculation with all the electrons."}, "notes": ["A Bader charge is not an oxidation state: in a salt it's usually smaller, and in an alloy it also counts how the atoms share the space.", "Our own script averages the atoms' charges, and gives any maximum of the density on a bond between two like atoms of a non-metal or metalloid to those atoms.", "The values leave out spin–orbit coupling.", "The remaining notes are on the crystal's structure and ground state.", "In our tests on compounds of Rh, Ir, Pd, Pt or Au with oxygen or a halogen, the gap in r²SCAN was typically 30 to 50% narrower than HSE06's, which may itself be too wide.", "With spin–orbit coupling a gap in r²SCAN is usually too narrow, so it needn't be nearer the real one than the gap without."], "values": {"mean_charges_e": {"Sr": 1.6, "Bi": 1.87, "Pt": 1.59, "O": -1.15}, "mean_basin_volumes_Å3": {"Sr": 15.9, "Bi": 19.8, "Pt": 13.2, "O": 13.7}}, "structure": {"cell": {"a": 5.921, "c": 14.922}, "sites": [["Sr", "3a", 0, 0, 0], ["Bi", "3a", 0, 0, 0.2189], ["Bi", "3a", 0, 0, 0.7287], ["Pt", "3a", 0, 0, 0.5209], ["O", "9b", 0.0181, 0.7531, 0.6064], ["O", "9b", 0.0601, 0.3332, 0.1185]], "relaxed_in": "r²SCAN", "starting_structure": "a calculated one from the Alexandria database"}, "ground_state": {"method": "r²SCAN", "program": "our DFT code", "energy_above_hull_meV_per_atom": 116, "magnetic_order": "none"}, "run_times": {"this_property": ["Our DFT code, r²SCAN single point with Bader charges (10 atoms, 320 k-points): 18 s on 4 vCPUs (AMD EPYC)."]}}